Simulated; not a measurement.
{"formula": "CaTiO3", "space_group": "Pm-3m", "property": "relaxed structure and ground state", "method": {"name": "MS2", "program": "VASP 6.6.1", "in_general": "The crystal is relaxed with density functional theory in VASP, a plane-wave PAW code, using MS2, a meta-GGA functional, with spin. DFT starts from a learned potential's guess (PET-MAD or PET-OMat) where that lies near the starting structure, and from the starting structure too where the guess goes far. A few collinear magnetic orders are tried wherever a moment survives, and the relaxation keeps the starting symmetry unless such an order lowers it. All this is at 0 K, for perfectly ordered crystals, without zero-point energy, spin–orbit coupling, a Hubbard U or long-range dispersion forces. VASP gives the energies, forces and stresses, and our own optimiser moves the atoms and the cell, with the stress corrected for the finite cutoff. In our tests, runs on one structure settled in states up to 0.17 eV per atom apart, and volumes were up to 8% too small."}, "values": {"volume_Å3_per_atom": 11.44, "density_g_per_cm3": 3.95, "formation_energy_eV_per_atom": -3.223, "band_gap_eV": 2.25, "least_direct_gap_eV": 2.76, "magnetic_order": "none"}, "structure": {"cell": {"a": 3.853}, "sites": [["Ca", "1a", 0, 0, 0], ["Ti", "1b", 0.5, 0.5, 0.5], ["O", "3c", 0, 0.5, 0.5]], "relaxed_in": "MS2", "starting_structure": "a calculated one from the Materials Project", "before_relaxation": {"space_group": "Pm-3m", "cell": {"a": 3.889}, "sites": [["Ca", "1a", 0, 0, 0], ["Ti", "1b", 0.5, 0.5, 0.5], ["O", "3c", 0, 0.5, 0.5]]}}, "notes_on_the_results": {"notes": ["Relaxed CaTiO₃: space group Pm-3m, 5 atoms in the primitive cell, 11.44 Å³ per atom, 3.95 g/cm³", "Neighbours: Ca has 12 O at 2.72 Å [CaO₁₂ cuboctahedron]. Ti has 6 O at 1.93 Å [TiO₆ octahedron]. O has 2 Ti at 1.93 Å (180° apart) and 4 Ca at 2.72 Å. The shortest Ca–Ti distance is 3.34 Å, Ca–Ca 3.85 Å and Ti–Ti 3.85 Å.", "Formation energy: −3.223 eV per atom, from fcc Ca (space group Fm-3m), hcp Ti (space group P6_3/mmc) and O₂ molecules.", "Magnetism: no moments survive from a start with parallel spins.", "Band gap (MS2): 2.25 eV, indirect, from R to Γ. The least direct gap is 2.76 eV, at Γ."], "on_the_method": {"caveats": ["At room temperature the crystal is orthorhombic, so a measurement may be of that form and not of this one."]}}, "run_times": {"this_calculation": ["VASP, MS2 single point, 2 runs (5 atoms): 33 s (500 k-points) and 64 s (5×5×5 k-mesh, spin-polarised, light settings) on 4 vCPUs (AMD EPYC).", "The learned potential PET-OMat, finite-difference Hessian to precondition DFT's relaxation (5 atoms): 8 s on 4 vCPUs (AMD EPYC).", "VASP, MS2 relaxation (5 atoms, 5×5×5 k-mesh, 3 steps): 84 s on 4 vCPUs (AMD EPYC).", "VASP, MS2 single point with band energies (5 atoms, 256 k-points, bands at 49 k-points): 60 s on 4 vCPUs (Intel Xeon).", "Together these used 17 vCPU-minutes."]}}